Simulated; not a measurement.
{"formula": "ScMg3Ag2", "space_group": "P6_3/mmc", "property": "relaxed structure and formation energy", "method": {"name": "r²SCAN", "program": "dft", "known_error": "On alloys and other crystals with few anions or none in our tests, it missed measured formation enthalpies by 0.05 eV per atom and volumes by 1.5% on average. Its competing phases and elements may have used any of our builds. Put on one zero, their energies agreed within 0.13 meV per atom in nine of ten, but about one magnetic run in fifty ended in another state."}, "notes": ["A learned potential took the relaxation's first steps, and DFT finished it. No distortion of lower symmetry was looked for, except any that an order of spins or orbitals brings, so the crystal may be unstable against one.", "The hull is built from a list of measured and predicted phases of these elements, in the same method. Most of those were relaxed by a learned potential and then loosely by DFT, which in a few left the potential's cell as it was.", "In our tests the cohesive energies of 22 transition metals missed by 0.4 eV per atom on average, and a compound carries its elements' errors in proportion.", "The states at the Fermi level are averaged over about 0.1 eV.", "A label such as Mg1 counts that element's sites, in the structure's order.", "The formation energy is relative to hcp Sc (ferromagnetic in r²SCAN, unlike the real metal; the moments lower that metal by about 40 meV per Sc atom), hcp Mg and fcc Ag.", "Our list of phases has no other structure of this formula, so none was compared."], "values": {"formation_energy_eV_per_atom": -0.149, "energy_above_hull_meV_per_atom": 34, "cohesive_energy_eV_per_atom": 2.63, "band_gap_eV": 0.0, "states_at_fermi_level_per_eV_per_atom": 0.63, "unenhanced_sommerfeld_coefficient_mJ_per_K2_per_mol_of_atoms": 1.48, "density_g_per_cm3": 4.6, "volume_Å3_per_atom": 20.07, "magnetic_order": "none", "dimensions_of_bonding": 3, "is_polar": false, "nearest_neighbours_Å": {"Mg–Ag": 2.75, "Mg–Mg": 3.01, "Sc–Ag": 3.09}, "neighbours": {"Sc": "6 Ag at 3.09 Å and 8 Mg (2 at 3.12 and 6 at 3.29 Å)", "Mg1": "6 Mg at 3.01 Å, 2 Sc at 3.12 Å and 6 Ag at 3.20 Å", "Mg2": "4 Ag (3 at 2.75 and 1 at 2.95 Å), 3 Mg at 3.01 Å and 3 Sc at 3.29 Å", "Ag": "7 Mg (3 at 2.75, 1 at 2.95 and 3 at 3.20 Å), 1 Ag at 2.89 Å and 3 Sc at 3.09 Å"}, "lowest_mixture_of_other_formulas": [{"formula": "ScMgAg2", "space_group": "Fm-3m", "share_of_atoms": 0.468, "formation_energy_eV_per_atom": -0.263, "structure_is_from": "the Materials Project"}, {"formula": "ScMg4Ag", "space_group": "Cmmm", "share_of_atoms": 0.298, "formation_energy_eV_per_atom": -0.112, "structure_is_by_analogy": true}, {"formula": "Mg26Ag7", "space_group": "Fm-3", "share_of_atoms": 0.234, "formation_energy_eV_per_atom": -0.117, "structure_is_from": "the Materials Project"}], "energy_above_that_mixture_meV_per_atom": 34}, "structure": {"cell": {"a": 4.723, "c": 12.467}, "sites": [["Sc", "2b", 0, 0, 0.25], ["Mg", "2a", 0, 0, 0], ["Mg", "4f", "1/3", "2/3", 0.1027], ["Ag", "4f", "1/3", "2/3", 0.6339]], "relaxed_in": "r²SCAN", "before_relaxation": {"source": "a calculated one from the Alexandria database", "space_group": "P6_3/mmc", "cell": {"a": 4.755, "c": 12.508}, "sites": [["Sc", "2b", 0, 0, 0.25], ["Mg", "2a", 0, 0, 0], ["Mg", "4f", "1/3", "2/3", 0.1067], ["Ag", "4f", "1/3", "2/3", 0.6324]]}}, "notes_on_the_results": {"notes": ["No lower state came from starting with parallel or opposed spins."]}, "run_times": {"relaxation_and_ground_state": ["The learned potential PET-MAD, first guess at the structure, which DFT may not use (12 atoms): 12 s on 4 vCPUs (AMD EPYC).", "r²SCAN single point, 8 runs (12 atoms): from 15 s (192 k-points, light settings) to 38 s (192 k-points, spin-polarised, light settings) on 4 vCPUs (Intel Xeon), summing to 3.6 min.", "r²SCAN single point, 3 runs (24 atoms, spin-polarised, light settings): from 12 s (128 k-points) to 14 s (96 k-points) on 16 vCPUs (AMD EPYC), summing to 39 s.", "r²SCAN relaxation (12 atoms, 192 k-points, 5 steps): 5 s on 16 vCPUs (AMD EPYC).", "r²SCAN single point with band energies (12 atoms, 324 k-points, bands at 104 k-points): 11 s on 16 vCPUs (Intel Xeon).", "Together these used 30 vCPU-minutes."]}}